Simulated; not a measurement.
{"formula": "Ba2TiO4", "space_group": "P2_1/c", "property": "pair of antisites", "of": {"defect": "Ba and Ti on each other's sites", "charge": 0}, "method": {"name": "r²SCAN supercell, relaxed in a fixed cell", "program": "dft", "known_error": "It wasn't checked against measurement; in seven tests a larger cell changed it by up to 0.34 eV, and may change it by more where the two atoms aren't neighbours or leave their sites."}, "notes": ["Only the neutral defect was calculated, though in a crystal with a gap a charged one may cost less.", "An element's sites are numbered in the order in which the structure lists them.", "The remaining notes are on the crystal's structure and ground state.", "In a wide-gap oxide of Ti, V, Nb, Ta, Mo or W, the gap in r²SCAN is typically 0 to 15% below the measured edge of absorption, by our tests."], "values": {"energy_to_exchange_two_nearby_atoms_eV": null}, "structure": {"cell": {"a": 6.148, "b": 7.682, "c": 11.873, "beta": 117.45}, "sites": [["Ba", "4e", 0.0251, -0.0011, 0.3007], ["Ba", "4e", 0.3069, 0.1594, 0.0743], ["Ti", "4e", 0.3434, 0.72, 0.0828], ["O", "4e", 0.1424, 0.6755, 0.6375], ["O", "4e", 0.2591, 0.6813, 0.4281], ["O", "4e", 0.2791, 0.0091, 0.5655], ["O", "4e", 0.3336, 0.2397, 0.8116]], "relaxed_in": "r²SCAN", "starting_structure": "a measured one from the Crystallography Open Database"}, "ground_state": {"method": "r²SCAN", "program": "dft", "energy_above_hull_meV_per_atom": 0, "magnetic_order": "none"}, "notes_on_the_results": {"notes": ["Its energy isn't settled. Of the 67 atoms over 5.0 Å away, it moves 1 by more than the 0.5 Å that is allowed. The largest such move is O's 0.54 Å, so the supercell may be too small for it, or the crystal unstable. In a supercell of 112 atoms that repeats every 13.1 Å, the calculation gave 4.97 eV for the exchange of Ba2–Ti (3.67 Å). A lone swap's energy in this crystal may be very different, so nothing here counts as a value. A learned potential (PET-OMat) gave DFT its first guess."]}, "run_times": {"this_property": ["The learned potential PET-OMat, relaxations of a supercell with an antisite pair (112 atoms, 7 defect positions): 3.7 min on 16 vCPUs (AMD EPYC).", "r²SCAN relaxation in a fixed cell, 11 runs (112 atoms, 4 k-points): from 48 s (8 steps) to 1.9 min (10 steps) on 16 vCPUs (AMD EPYC), summing to 12 min.", "r²SCAN single point, 21 runs (112 atoms): from 43 s (2×2×2 k-mesh) to 97 s (4 k-points, spin-polarised) on 16 vCPUs, summing to 18 min.", "r²SCAN single point, 2 runs (28 atoms): 14 s (16 k-points) and 19 s (32 k-points) on 4 vCPUs (AMD EPYC).", "Together these used 9.0 vCPU-hours.", "Its runs, timed or not, include those on the perfect crystal."]}}